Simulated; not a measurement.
{"formula": "CePd2Ga2", "space_group": "P4/nmm", "property": "magnetic ground state among collinear orders", "method": {"name": "r²SCAN", "program": "dft", "known_error": "On compounds of Ce, Yb and the actinides in our tests, it told rightly whether a magnet has a net moment or is an antiferromagnet in 29 of 41, and gave moments to 30 of 43 that have no magnetic order."}, "notes": ["The moments are spins alone, and a site's is that within a sphere whose radius is about 0.4 of its atom's shortest bond.", "A label such as Pd1 counts that element's sites, in the structure's order.", "r²SCAN leaves the 4f electron of trivalent Ce at the Fermi level, which can make an insulator a metal. A partly filled 4f shell has several states in r²SCAN, and a calculation can end in one that is up to 0.1 eV per atom above the lowest.", "r²SCAN can give a metal moments that are too large, or that the real one lacks, and can choose the wrong order.", "The moment on Ce is the spin alone, without the orbital moment, which opposes the spin and is usually larger."], "caution": "Some of these results are doubtful; see the notes after them.", "values": {"magnetic_order": "antiferromagnetic", "kind_of_order_is_decided_in_this_method": false, "net_moment_μB_per_formula_unit": 0.0, "site_moments_μB": {"Ce": [1.01, -1.01], "Pd1": [0.03, -0.03]}, "list_of_orders": [{"order": "parallel spins", "energy_meV_per_magnetic_atom": 0}, {"order": "the ground state's order (spins opposed in none of the Ce–Ce pairs at 4.34 Å, all at 5.89 Å and none at 5.97 Å)", "energy_meV_per_magnetic_atom": 0.3}, {"order": "spins opposed in none of the Ce–Ce pairs at 4.34 Å, all at 5.89 Å and all at 5.97 Å", "energy_meV_per_magnetic_atom": 1.7}, {"order": "spins opposed in half of the Ce–Ce pairs at 4.34 Å, half at 5.89 Å and half at 5.97 Å", "energy_meV_per_magnetic_atom": 1.8}, {"order": "spins opposed in all of the Ce–Ce pairs at 4.34 Å, half at 5.89 Å and half at 5.97 Å", "energy_meV_per_magnetic_atom": 2.3}]}, "structure": {"origin_choice": 2, "cell": {"a": 4.349, "c": 10.18}, "sites": [["Ce", "2c", 0.25, 0.25, 0.2525], ["Pd", "2a", 0.75, 0.25, 0], ["Pd", "2c", 0.25, 0.25, 0.63], ["Ga", "2b", 0.75, 0.25, 0.5], ["Ga", "2c", 0.25, 0.25, 0.8742]], "relaxed_in": "r²SCAN", "starting_structure": "a calculated one from the Materials Project"}, "ground_state": {"method": "r²SCAN", "program": "dft", "energy_above_hull_meV_per_atom": 7}, "notes_on_the_results": {"notes": ["A like structure relaxes to a lower minimum, which may have another magnetic order, so the kind of order isn't decided.", "By their coarse meshes of k-points, the list's energies can be several meV off.", "The crystal lies 7 meV per atom above another structure of this formula, one from the Materials Project in space group P4/nmm, which starts out like this one and relaxes to a lower minimum.", "The magnetic order is undecided, since the lowest states are too close to rank with confidence. One of them has a net moment of 1.2 μB per formula unit, and the values are for another. Spins are parallel out to 4.35 Å, and opposed in all of the Ce–Ce pairs at 5.90 Å and in none at 5.99 Å. The spins form (001) layers 5.1 Å apart, two up and two down.", "This is the lowest state found from seven collinear starts. The list's distances and energies, per Ce, are from rougher runs with fewer k-points, on the structure relaxed from parallel spins. With the two compared states relaxed and with the full k-points, this state lies 0.6 meV per Ce below parallel spins. The list leaves out further states, from +1.9 up."]}}